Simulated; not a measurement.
{"formula": "PtRhF6", "space_group": "C2", "property": "Bader charges", "method": {"name": "r²SCAN, with Bader's analysis of the density", "program": "our DFT code", "known_error": "In our tests on over 100 crystals, our DFT code's and VASP's mean charges of an element differed by 0.01 e in the median, and by about 0.3 e at most, in perchlorates, where our DFT code's match a calculation with all the electrons."}, "notes": ["A Bader charge is not an oxidation state: in a salt it's usually smaller, and in an alloy it also counts how the atoms share the space.", "Our own script averages the atoms' charges, and gives any maximum of the density on a bond between two like atoms of a non-metal or metalloid to those atoms.", "The values leave out spin–orbit coupling.", "The remaining notes are on the crystal's structure and ground state.", "The magnetic orders were compared without spin–orbit coupling, which is strong on Pt, and can change which is lowest.", "r²SCAN can choose the wrong magnetic order, or give one to a crystal that really has none."], "caution": "The crystal's structure or ground state is in some doubt; see the notes after the results.", "structure": {"cell": {"a": 4.965, "b": 8.363, "c": 4.716, "beta": 94.36}, "sites": [["Pt", "2a", 0, 0, 0], ["Rh", "2b", 0, 0.6687, 0.5], ["F", "4c", 0.1463, 0.5045, 0.2641], ["F", "4c", 0.1578, 0.1741, 0.2512], ["F", "4c", 0.1701, 0.8318, 0.2514]], "relaxed_in": "r²SCAN", "starting_structure": "a calculated one from the Alexandria database"}, "values": {"mean_charges_e": {"Pt": 1.7, "Rh": 1.71, "F": -0.57}, "mean_basin_volumes_Å3": {"Pt": 14.3, "Rh": 11.8, "F": 11.9}}, "ground_state": {"method": "r²SCAN", "program": "our DFT code", "energy_above_hull_meV_per_atom": 37, "magnetic_order": "antiferromagnetic", "kind_of_order_is_decided_in_this_method": false}, "notes_on_the_results": {"notes": ["The remaining notes are on the crystal's structure and ground state.", "The crystal's relaxation began in space group P312 with 8 atoms in the primitive cell, and didn't keep that symmetry.", "The magnetic order is undecided, since the states that were compared may fill their orbitals differently.", "Against the structure on which the magnetic orders were first compared, the lowest one's relaxation strains the crystal by up to 4.7% and shifts atoms by up to 0.09 Å.", "Without a U, the gap in r²SCAN of a compound with moments on an open d shell can be several times too narrow."]}, "run_times": {"this_property": ["Our DFT code, r²SCAN single point with Bader charges (16 atoms, 600 k-points, spin-polarised): 74 s on 16 vCPUs (AMD EPYC)."]}}